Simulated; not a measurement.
{"formula": "Bi6O5F8", "space_group": "P1", "property": "refractive index and optical absorption", "method": {"name": "r²SCAN with spin–orbit coupling, by independent particles, with the shift that would give HSE06's gap without the coupling, and without excitons, local fields or phonons", "program": "dft", "known_error": "In our tests it missed 15 measured gaps of compounds of Tl, Pb or Bi by 0.4 eV on average, mostly too low, and eight refractive indices were 4% too high."}, "notes": ["Each transition is smeared by 0.1 eV, which limits how well an onset is placed.", "The remaining notes are on the crystal's structure and ground state.", "With spin–orbit coupling a gap in r²SCAN is usually too narrow, so it needn't be nearer the real one than the gap without."], "caution": "The crystal's structure or ground state is in some doubt; see the notes after the results.", "structure": {"cell": {"a": 3.994, "b": 5.836, "c": 12.158, "alpha": 90.26, "beta": 90.33, "gamma": 90.32}, "sites": [["Bi", "1a", 0, 0, 0], ["Bi", "1a", -0.0636, 0.002, 0.6902], ["Bi", "1a", 0.5147, 0.4517, 0.5007], ["Bi", "1a", 0.5077, 0.412, 0.1665], ["Bi", "1a", 0.4955, 0.4334, 0.8347], ["Bi", "1a", 1.0057, 0.9844, 0.3213], ["O", "1a", 0.0182, 0.2196, 0.8494], ["O", "1a", 0.5117, 0.1954, 0.325], ["O", "1a", 0.5072, 0.1957, 0.0124], ["O", "1a", 0.5336, 0.2704, 0.6702], ["O", "1a", 1.0076, 0.2017, 0.1637], ["F", "1a", 0.0292, 0.6223, 0.7544], ["F", "1a", 0.5211, 0.7909, 0.5968], ["F", "1a", 0.5111, 0.7077, 0.3413], ["F", "1a", 0.4891, 0.6874, 0.0109], ["F", "1a", 0.5526, 0.9042, 0.8131], ["F", "1a", 1.013, 0.6329, 0.4815], ["F", "1a", 1.0054, 0.1807, 0.5001], ["F", "1a", 1.0035, 0.7191, 0.1786]], "relaxed_in": "r²SCAN", "starting_structure": "a calculated one from the Materials Project"}, "values": {"refractive_index_at_long_wavelengths": 2.12, "electronic_permittivity": 4.52, "refractive_index_at_589_nm": 2.2, "refractive_index_at_589_nm_by_polarisation": {"nearly perpendicular to the ac plane": 2.14, "at 21° from a": 2.22, "at 22° from c": 2.24}, "birefringence_at_long_wavelengths": 0.089, "birefringence_at_589_nm": 0.104, "abbe_number": 21, "onset_of_direct_absorption_at_1_per_μm_eV": 3.94, "onset_above_band_gap_eV": 0.31, "onset_of_direct_absorption_at_10_per_μm_eV": 4.55, "direct_absorption_at_589_nm_per_μm": 0, "efficiency_of_an_ideal_solar_cell_0.5_μm_thick_by_direct_absorption_percent": 0.1}, "ground_state": {"method": "r²SCAN", "program": "dft", "energy_above_hull_meV_per_atom": 44, "magnetic_order": "none"}, "notes_on_the_results": {"notes": ["Every transition is moved up by 0.78 eV, which without the coupling would make the least direct gap 4.24 eV, as in HSE06. The coupling narrows r²SCAN's least direct gap by 0.52 eV, to 2.94 eV, which the shift makes 3.72 eV. It narrows r²SCAN's band gap by 0.53 eV, and the same change turns the 4.16 eV in HSE06 into 3.63 eV.", "Some polarisation reaches 1 per μm at 3.89 eV, and at 4.13 eV all of them do, a spread of 0.25 eV. The first polarisation lies at 13° from b and the last nearly perpendicular to the ab plane, 81° apart.", "Up to 11 eV, the mean ε₂, smoothed by 0.1 eV, has peaks of 6.7 at 5.5 eV, 6.0 at 7.5 eV and 5.2 at 9.0 eV.", "Without the coupling, by the same functional and shift, absorption would reach 1 per μm at 4.51 eV, which is 0.35 eV above its band gap of 4.16 eV; the spread between polarisations would be 0.42 eV; the index at 589 nm would be 2.12; the Abbe number would be 27.4; a film's efficiency would be 0.0%.", "The remaining notes are on the crystal's structure and ground state.", "The crystal's relaxation moved far from the starting structure.", "Another structure of this formula, one from the Materials Project in space group P2_1/c, lies 10 meV per atom below the crystal.", "Without spin–orbit coupling, a wide gap in r²SCAN of an oxide of Bi is typically within about 10% of the measured edge of absorption."]}, "run_times": {"this_property": ["r²SCAN single point (19 atoms, 32 k-points): 24 s on 4 vCPUs (Intel Xeon).", "r²SCAN single point (19 atoms, 140 k-points): 25 s on 16 vCPUs (Intel Xeon).", "HSE06 single point with band energies (19 atoms, 24 k-points, bands at 5 k-points): 64 s on 16 vCPUs (Intel Xeon).", "r²SCAN+SOC single point with band energies (19 atoms, 32 k-points, with a search for the band edges over many further k-points): 78 s on 16 vCPUs (Intel Xeon).", "r²SCAN+SOC single point with independent-particle optics (19 atoms, 70 k-points, 560-point k-mesh for the optics, 296 bands): 21 min on 16 vCPUs (Intel Xeon).", "r²SCAN single point with independent-particle optics, 2 runs (19 atoms, 148 bands): 51 s (60 k-points, 30-point k-mesh for the optics, k·p interpolation between the k-points) and 1.7 min (70 k-points, 560-point k-mesh for the optics) on 16 vCPUs (Intel Xeon).", "Together these used 7.0 vCPU-hours."]}}